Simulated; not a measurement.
{"formula": "WMo3Se8", "space_group": "P-6m2", "property": "second-order optical susceptibility", "method": {"name": "r²SCAN perturbation theory to third order, for the electrons at low frequency with the ions held, on the structure from r²SCAN+rVV10", "program": "The DFT code, with our own scripts for the figures over directions", "known_error": "In our tests on CdTe, ZnGeP₂, GaAs and ZnO, whose gaps in r²SCAN are under 1.5 eV, the largest entries were 1.2, 1.2, 1.35 and 3.2 times those measured with infrared light (ZnO's by Zu et al., arXiv:2304.14532), and a smaller entry was far rougher."}, "notes": ["The response has local fields but no excitons, and keeps r²SCAN's own gap, which is about 1.2 eV on its k-mesh, though a mesh can miss the band edges.", "d is half of χ⁽²⁾, in Voigt's notation with x along a and z along c. Symmetry, and Kleinman's at low frequency, gives the entries that aren't listed, and all change sign in the inverted crystal.", "A powder's d is Kurtz and Perry's root mean square over orientations, which ignores phase matching. The largest d is a size, without its sign.", "Miller's ratio is the powder's d over the cube of the mean linear susceptibility.", "A direction in square brackets is a lattice vector's.", "The values leave out spin–orbit coupling."], "caution": "The crystal's structure or ground state is in some doubt; see the notes after the results.", "values": {"powder_d_pm_per_V": 4.14, "largest_d_with_pump_and_harmonic_polarised_alike_pm_per_V": 6.0, "light_polarised_for_that_d": "along [1 −1 0]", "d_pm_per_V": {"d22": -6.0}, "refractive_indices_for_light_polarised": {"across c": 3.946, "along c": 2.579}, "miller_ratio_pm_per_V": 0.003}, "structure": {"cell": {"a": 3.304, "c": 26.212}, "sites": [["W", "1a", 0, 0, 0], ["Mo", "1b", 0, 0, 0.5], ["Mo", "2h", "1/3", "2/3", 0.2502], ["Se", "2g", 0, 0, 0.187], ["Se", "2g", 0, 0, 0.3135], ["Se", "2h", "1/3", "2/3", 0.0635], ["Se", "2h", "1/3", "2/3", 0.4368]], "relaxed_in": "r²SCAN+rVV10", "starting_structure": "a calculated one from the Alexandria database"}, "ground_state": {"method": "r²SCAN+rVV10", "program": "dft", "energy_above_hull_meV_per_atom": 0, "magnetic_order": "none"}, "notes_on_the_results": {"notes": ["The remaining notes are on the crystal's structure and ground state.", "The crystal's relaxation began in space group P3m1 with 12 atoms in the primitive cell, and ended within 0.03 Å of the higher symmetry of space group P-6m2.", "At its size, the gap in r²SCAN+rVV10 is typically 20 to 40% too narrow, by our tests, and can be under half the real one."]}, "run_times": {"this_property": ["r²SCAN DFPT Raman tensors and χ⁽²⁾ with their ground state (12 atoms, 49 k-points, 392-point k-mesh for the density and further k-points of its own for the field's response): 4.5 min on 16 vCPUs (AMD EPYC)."]}}